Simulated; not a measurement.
{"material": "Hf0.5Zr0.5O2 with Y on 6.25% of the cation sites and compensating vacancies on 1.56% of the O sites, as a (111) film at 0% biaxial strain", "series": ["Hf0.5Zr0.5O2 with 2 X on cation sites and 1 anion vacancy, in a cell of 32 formula units, as a (111) film at 0% strain: the element X changes", "Fluorite oxides with 2 Y on cation sites and 1 anion vacancy, in a cell of 32 formula units, as a (111) film at 0% strain: the host changes", "Hf0.5Zr0.5O2 with 2n Y on cation sites and n anion vacancies, in a cell of 32 formula units, as a (111) film at 0% strain: the number n changes", "Hf0.5Zr0.5O2 with 2 Y on cation sites and 1 anion vacancy, in a cell of 32 formula units, as a (111) film: the strain changes"], "method": "Plane-wave PAW DFT in our DFT code, with static nuclei, in a neutral periodic cell of 32 formula units, Hf15Zr15Y2O63. Structures were searched with the learned potential PET-MAD, which also proposed the steps, and relaxed on r²SCAN+rVV10's forces at the k-point (¼, ¼, ¼). Values in r²SCAN, PBEsol and LDA are each relaxed again in that functional, on its own lattice, and HSE06's are single points on the r²SCAN+rVV10 structures. Energies, gaps and charges are taken on four k-points that include Γ, after a search for lower electronic states, which also tries spin in the main method, and in the others if the gap is narrow. A gap is between the last filled and the first empty level there, a defect's included. The smooth cutoff is centred at 570 eV, or 510 eV in HSE06. The film is a bulk cell with no surfaces, whose plane is held at this strain from the same composition's stress-free polar phase (positive is tensile). It can stretch and shear out of that plane. The polar phase's long axis is a, its polar and spacer layers alternate along b, and its polar axis is c. Space groups are those of the pure oxides. The starting state was tested for a plateau by relaxing its atoms further, towards 0.001 eV/Å, and then its cell if they moved, and any fall of over 0.5 meV per formula unit was kept. The reversed states and any minimum on a route weren't tested so. The cations are in one fixed quasi-random arrangement. Coordinations are Hoppe's effective ones, with their weighted bond lengths. The dopants' and vacancies' sites aren't searched again in the reversed state, so it can differ in energy. Uniform reversal is a climbing elastic band on which the rows of anions along c are held in step, as is the ions' net shift along a and b. The atoms are otherwise free. A barrier is its top over the starting state. That top wasn't tested for a second unstable direction, so a lower way may lie beside it. The polarisation is half the charge that a reversal moves along c, by Berry phases. Those phases, and the images' and the reversed state's energies, are at (¼, ¼, ¼). The steepest slope is the field along c at which the band's own path would run downhill throughout. Nothing is relaxed in a field, so it only estimates the intrinsic coercive field. Real films switch by nuclei and moving walls, at lower fields. The free path holds no atoms, and its barrier depends on the cell's size. It was searched with PET-MAD, on which its way between the saddles rests. The other methods have only the saddle that is highest in the main one.", "known_errors": ["The checks against measurements give mean differences, for r²SCAN+rVV10 unless another method is named. Our marks were set beforehand. A value's is in brackets, and changes between compositions or stresses have to be within 50% of their size, with 80% going the right way.", "The polarisation by the tetragonal route, against spontaneous ones inferred from Y-doped HfO2 films: 12% off on 3 values (mark 20%). This met our marks.", "That polarisation, against √3 times the remanent one of (111) HfO2 films with Ce, Y or Zr: 2.1 times as large on 5 values (mark 20%); the changes are 46% off; 2 of 2 go the right way. This missed our marks. A remanent value counts only the part of a film that is polar and switches.", "The steepest slope of a uniform reversal's energy against its polarisation, on the route where it's least, against the coercive fields along c of (111) HfO2 films with Ce, Y or Zr: 7.7 times as large on 5 values (mark 50%). This missed our marks. Films switch by nuclei and moving walls.", "Barriers have no measured values. Other dopants weren't checked, nor the effects of vacancies or strain.", "VASP's r²SCAN+rVV10 differs by 4% on 22 barriers (of 74 meV per formula unit on average).", "In undoped crystals, on 24 barriers (of 106 meV per formula unit on average), the differences from the RPA are 5% for r²SCAN+rVV10, 7% for r²SCAN, 5% for PBEsol, 9% for LDA and 12% for HSE06.", "The free path is searched twice, the second time harder, and the lower sound one is kept. ", "Our DFT code warns that the Berry phases' mesh is coarse, but 2×2×4 k-points changed 15 polarisations by 0.3% at most.", "Another quasi-random arrangement of the dopants changed 48 uniform barriers by 11% on average, and 37 meV per formula unit at most."], "starting_state": {"r²SCAN+rVV10": {"a_b_c_A": [5.256, 5.057, 5.097], "angles_deg": [89.9, 90.0, 90.0], "volume_per_cation_site_A3": 33.88, "by_element": {"Y": {"coordination": 6.4, "bond_A": 2.258, "bader_charge_e": 2.24}, "Hf": {"coordination": 6.7, "bond_A": 2.132, "bader_charge_e": 2.73}, "Zr": {"coordination": 6.6, "bond_A": 2.142, "bader_charge_e": 2.69}, "O": {"coordination": 3.4, "bond_A": 2.141, "bader_charge_e": -1.36}}, "mean_anion_shifts_from_fluorite_A": {"tetragonal_along_a": 0.343, "polar_along_c": 0.271, "antipolar_along_c": 0.268}, "mean_stress_in_the_plane_GPa": 0.2}, "gap_eV": {"r²SCAN+rVV10": 3.79, "HSE06": 4.9}}, "uniform_reversal": {"by the tetragonal structure": {"motion": "The threefold oxygens go back through their fluorite sites, and the same layers end polar.", "barrier_meV_per_formula_unit": {"r²SCAN+rVV10": 48.5, "r²SCAN": 48.3, "PBEsol": 45.9, "LDA": 42.4, "HSE06": 46.9}, "polarisation_uC_per_cm2": {"r²SCAN+rVV10": 48.8, "r²SCAN": 47.1, "PBEsol": 49.4, "LDA": 51.3}, "steepest_slope_as_a_field_there_and_back_MV_per_cm": {"r²SCAN+rVV10": [10.7, 8.8], "r²SCAN": [10.9, 8.6], "PBEsol": [10.2, 8.6], "LDA": [9.5, 8.5]}, "reversed_state's_energy_meV_per_formula_unit": {"r²SCAN+rVV10": 16.6, "r²SCAN": 16.3, "PBEsol": 15.0, "LDA": 14.9}, "r²SCAN+rVV10": {"tetragonal_minimum": "yes", "polarisation_normal_to_the_film_uC_per_cm2": 28.4, "anions'_mean_travel_against_the_cations_A": 0.535, "effective_charge_of_an_anion_over_that_travel_e": -1.96, "images": {"charge_switched_uC_per_cm2": [0.0, 6.1, 12.3, 19.4, 27.8, 36.4, 45.1, 58.3, 70.9, 77.2, 83.9, 91.0, 97.7], "energy_meV_per_formula_unit": [0.0, 6.0, 19.5, 32.9, 38.1, 34.4, 30.5, 40.0, 48.4, 45.4, 35.9, 23.0, 16.6], "largest_force_left_eV_per_A": 0.05}}, "top": {"r²SCAN+rVV10": {"a_b_c_A": [5.237, 5.078, 5.079], "angles_deg": [89.9, 90.4, 90.0], "volume_per_cation_site_A3": 33.77, "by_element": {"Y": {"coordination": 6.8, "bond_A": 2.267, "bader_charge_e": 2.25}, "Hf": {"coordination": 6.3, "bond_A": 2.122, "bader_charge_e": 2.73}, "Zr": {"coordination": 6.4, "bond_A": 2.14, "bader_charge_e": 2.69}, "O": {"coordination": 3.3, "bond_A": 2.138, "bader_charge_e": -1.36}}, "mean_anion_shifts_from_fluorite_A": {"tetragonal_along_a": 0.284, "polar_along_c": -0.11, "antipolar_along_c": -0.09}, "mean_stress_in_the_plane_GPa": -0.9}, "gap_eV": {"r²SCAN+rVV10": 4.19, "HSE06": 5.31}}}, "with the layers changing roles": {"motion": "The spacer layers turn polar as the polar ones turn into spacers. Halfway is the Pbcn structure, or the tetragonal one where the antipolar shift vanishes.", "barrier_meV_per_formula_unit": {"r²SCAN+rVV10": 48.1, "r²SCAN": 47.4, "PBEsol": 45.7, "LDA": 42.5, "HSE06": 45.8}, "polarisation_uC_per_cm2": {"r²SCAN+rVV10": 48.6, "r²SCAN": 46.7, "PBEsol": 49.1, "LDA": 51.1}, "steepest_slope_as_a_field_there_and_back_MV_per_cm": {"r²SCAN+rVV10": [10.6, 8.7], "r²SCAN": [10.5, 8.3], "PBEsol": [10.5, 8.1], "LDA": [9.6, 7.7]}, "reversed_state's_energy_meV_per_formula_unit": {"r²SCAN+rVV10": 16.8, "r²SCAN": 15.9, "PBEsol": 16.7, "LDA": 18.1}, "antipolar_shift_near_halfway_A": {"r²SCAN+rVV10": 0.03, "r²SCAN": 0.03, "PBEsol": 0.03, "LDA": 0.03}, "r²SCAN+rVV10": {"polarisation_normal_to_the_film_uC_per_cm2": 28.3, "anions'_mean_travel_against_the_cations_A": 0.532, "effective_charge_of_an_anion_over_that_travel_e": -1.96, "images": {"charge_switched_uC_per_cm2": [0.0, 6.1, 11.9, 17.8, 23.8, 30.3, 40.0, 53.0, 62.4, 69.9, 81.0, 89.5, 97.2], "energy_meV_per_formula_unit": [0.0, 5.7, 18.0, 30.3, 38.8, 41.6, 38.5, 38.5, 45.6, 48.1, 39.8, 24.9, 16.8], "largest_force_left_eV_per_A": 0.03}}, "top": {"r²SCAN+rVV10": {"a_b_c_A": [5.222, 5.089, 5.084], "angles_deg": [89.7, 90.5, 90.1], "volume_per_cation_site_A3": 33.78, "by_element": {"Y": {"coordination": 6.8, "bond_A": 2.27, "bader_charge_e": 2.24}, "Hf": {"coordination": 6.3, "bond_A": 2.123, "bader_charge_e": 2.73}, "Zr": {"coordination": 6.4, "bond_A": 2.14, "bader_charge_e": 2.69}, "O": {"coordination": 3.3, "bond_A": 2.138, "bader_charge_e": -1.36}}, "mean_anion_shifts_from_fluorite_A": {"tetragonal_along_a": 0.282, "polar_along_c": -0.103, "antipolar_along_c": 0.103}, "mean_stress_in_the_plane_GPa": -0.9}, "gap_eV": {"r²SCAN+rVV10": 4.1, "HSE06": 5.22}}}, "across the cation planes": {"motion": "The threefold oxygens go on through a plane of cations, by the Pbcm structure. That moves charge the opposite way to the other two routes.", "barrier_meV_per_formula_unit": {"r²SCAN+rVV10": 148.6, "r²SCAN": 159.2, "PBEsol": 150.0, "LDA": 149.5, "HSE06": 176.4}, "polarisation_uC_per_cm2": {"r²SCAN+rVV10": 66.5, "r²SCAN": 67.7, "PBEsol": 66.4, "LDA": 66.4}, "steepest_slope_as_a_field_there_and_back_MV_per_cm": {"r²SCAN+rVV10": [17.8, 16.4], "r²SCAN": [18.1, 17.3], "PBEsol": [18.0, 17.0], "LDA": [18.7, 17.4]}, "reversed_state's_energy_meV_per_formula_unit": {"r²SCAN+rVV10": 3.6, "r²SCAN": 3.7, "PBEsol": 3.3, "LDA": 3.1}, "r²SCAN+rVV10": {"polarisation_normal_to_the_film_uC_per_cm2": 38.7, "anions'_mean_travel_against_the_cations_A": 0.707, "effective_charge_of_an_anion_over_that_travel_e": -2.02, "images": {"charge_switched_uC_per_cm2": [0.0, 7.3, 17.4, 30.4, 46.9, 65.2, 84.2, 100.8, 114.9, 125.5, 133.1], "energy_meV_per_formula_unit": [0.0, 8.3, 41.1, 87.2, 130.1, 148.4, 131.7, 90.3, 42.4, 11.9, 3.6], "largest_force_left_eV_per_A": 0.05}}, "top": {"r²SCAN+rVV10": {"a_b_c_A": [5.3, 5.004, 5.029], "angles_deg": [91.3, 90.2, 90.1], "volume_per_cation_site_A3": 33.34, "by_element": {"Y": {"coordination": 6.2, "bond_A": 2.273, "bader_charge_e": 2.24}, "Hf": {"coordination": 6.2, "bond_A": 2.115, "bader_charge_e": 2.71}, "Zr": {"coordination": 6.0, "bond_A": 2.127, "bader_charge_e": 2.67}, "O": {"coordination": 3.1, "bond_A": 2.114, "bader_charge_e": -1.35}}, "mean_anion_shifts_from_fluorite_A": {"tetragonal_along_a": 0.352, "polar_along_c": 0.611, "antipolar_along_c": 0.61}, "mean_stress_in_the_plane_GPa": 1.4}, "gap_eV": {"r²SCAN+rVV10": 3.89, "HSE06": 4.92}}}}, "easiest_uniform_route": {"r²SCAN+rVV10": "with the layers changing roles or by the tetragonal structure (within 2 meV)", "r²SCAN": "with the layers changing roles or by the tetragonal structure (within 2 meV)", "PBEsol": "with the layers changing roles or by the tetragonal structure (within 2 meV)", "LDA": "by the tetragonal structure or with the layers changing roles (within 2 meV)", "HSE06": "with the layers changing roles or by the tetragonal structure (within 2 meV)"}, "lowest_free_path_found": {"search": "PET-MAD relaxed 14 paths, towards 3 reversed states. The one that was kept, by its r²SCAN+rVV10 top, began as the route with the layers changing roles, taken as a moving front. It has 2 high summits in PET-MAD, of which r²SCAN+rVV10 refined 1.", "barrier_meV_per_formula_unit": {"r²SCAN+rVV10": 41.9, "r²SCAN": 41.4, "PBEsol": 39.5, "LDA": 36.2, "HSE06": 40.1}, "r²SCAN+rVV10": {"barrier_eV_per_cell": 1.34, "barrier_over_the_lowest_uniform_one": 0.87, "rows_of_oxygen_at_the_top": {"under a fifth of the way": 1, "on their way": 8, "over four fifths of the way": 7}}, "top": {"r²SCAN+rVV10": {"a_b_c_A": [5.212, 5.093, 5.086], "angles_deg": [89.6, 90.6, 90.2], "volume_per_cation_site_A3": 33.75, "by_element": {"Y": {"coordination": 6.9, "bond_A": 2.281, "bader_charge_e": 2.25}, "Hf": {"coordination": 6.4, "bond_A": 2.123, "bader_charge_e": 2.73}, "Zr": {"coordination": 6.5, "bond_A": 2.142, "bader_charge_e": 2.69}, "O": {"coordination": 3.3, "bond_A": 2.139, "bader_charge_e": -1.36}}, "mean_anion_shifts_from_fluorite_A": {"tetragonal_along_a": 0.282, "polar_along_c": -0.098, "antipolar_along_c": 0.111}, "mean_stress_in_the_plane_GPa": -1.1}, "gap_eV": {"r²SCAN+rVV10": 4.19, "HSE06": 5.31}}}, "changes": {"from": "Hf0.5Zr0.5O2 with Y on 6.25% of the cation sites and compensating vacancies on 1.56% of the O sites, stress-free", "the barrier to uniform reversal by the tetragonal structure, in meV per formula unit": {"r²SCAN+rVV10": 2.0, "r²SCAN": 0.7, "PBEsol": 2.0, "LDA": 3.0, "HSE06": 2.2, "methods_agree_on_the_sign": "too close to tell"}, "the barrier to uniform reversal with the layers changing roles, in meV per formula unit": {"r²SCAN+rVV10": -0.4, "r²SCAN": -0.7, "PBEsol": -0.4, "LDA": -0.1, "HSE06": -0.2, "methods_agree_on_the_sign": "too close to tell"}, "the barrier to uniform reversal across the cation planes, in meV per formula unit": {"r²SCAN+rVV10": 1.9, "r²SCAN": 1.0, "PBEsol": 1.2, "LDA": 3.2, "HSE06": -0.4, "methods_agree_on_the_sign": "too close to tell"}, "the barrier on the lowest free path found, in meV per formula unit": {"r²SCAN+rVV10": 1.0, "r²SCAN": 0.2, "PBEsol": 1.2, "LDA": 2.3, "HSE06": 1.1, "methods_agree_on_the_sign": "too close to tell", "note": "The two paths lead to different reversed states, by different routes, which the methods can rank differently."}, "the polarisation that reverses by the tetragonal structure, in μC/cm²": {"r²SCAN+rVV10": 0.0, "r²SCAN": 0.0, "PBEsol": 0.0, "LDA": 0.1, "methods_agree_on_the_sign": "too close to tell"}, "the polarisation that reverses across the cation planes, in μC/cm²": {"r²SCAN+rVV10": 0.1, "r²SCAN": 0.0, "PBEsol": 0.0, "LDA": 0.0, "methods_agree_on_the_sign": "too close to tell"}}, "r²SCAN+rVV10_structure_at_the_top_with_the_layers_changing_roles": {"cell_A": [[10.443, 0.068, -0.014], [-0.081, 10.178, -0.014], [-0.081, 0.068, 10.168]], "fractional_positions": {"Y": "0.9999 0.9947 0.0256; 0.2399 0.5034 0.2766", "Hf": "0.0085 0.9968 0.5263; 0.9969 0.2568 0.7748; 0.0130 0.4913 0.5247; 0.9870 0.7533 0.2767; 0.2632 0.2544 0.5247; 0.2627 0.7544 0.5265; 0.5016 0.2472 0.2796; 0.4931 0.2620 0.7826; 0.5084 0.5197 0.0120; 0.5091 0.4963 0.5243; 0.4933 0.7575 0.2776; 0.7466 0.9914 0.7760; 0.7587 0.2454 0.0151; 0.7614 0.2527 0.5270; 0.7585 0.7505 0.0172", "Zr": "0.9904 0.2525 0.2769; 0.0035 0.5021 0.0215; 0.9954 0.7516 0.7705; 0.2386 0.9945 0.2825; 0.2444 0.9930 0.7742; 0.2362 0.2332 0.0074; 0.2450 0.5001 0.7770; 0.2532 0.7571 0.0311; 0.5016 0.0118 0.0264; 0.5116 0.9992 0.5290; 0.4914 0.7620 0.7780; 0.7432 0.0012 0.2726; 0.7351 0.4999 0.2713; 0.7484 0.4955 0.7714; 0.7590 0.7527 0.5223", "O": "0.1548 0.1114 0.1374; 0.0850 0.1084 0.3785; 0.1709 0.1094 0.6243; 0.1073 0.1257 0.8819; 0.1046 0.3626 0.1428; 0.1402 0.3607 0.4065; 0.1105 0.3671 0.6515; 0.1416 0.3731 0.8949; 0.1529 0.6107 0.1144; 0.0829 0.6133 0.3808; 0.1664 0.6123 0.6270; 0.0925 0.6110 0.8719; 0.1081 0.8573 0.1566; 0.1450 0.8676 0.4060; 0.1070 0.8694 0.6499; 0.1445 0.8665 0.8953; 0.3996 0.1698 0.1236; 0.3413 0.1407 0.3793; 0.4231 0.1452 0.6309; 0.3510 0.1335 0.8767; 0.3983 0.3829 0.3887; 0.3594 0.3868 0.6480; 0.3891 0.3834 0.9132; 0.4023 0.6338 0.1344; 0.3424 0.6529 0.3825; 0.4183 0.6401 0.6305; 0.3501 0.6370 0.8844; 0.3522 0.8919 0.1485; 0.3977 0.8891 0.4001; 0.3591 0.8844 0.6503; 0.3933 0.8864 0.9013; 0.6456 0.1347 0.1394; 0.5926 0.1080 0.3824; 0.6734 0.1051 0.6267; 0.6016 0.1275 0.8843; 0.5631 0.3928 0.1538; 0.6478 0.3622 0.3945; 0.6072 0.3612 0.6453; 0.6418 0.3791 0.8990; 0.6523 0.6275 0.1301; 0.5842 0.6104 0.3781; 0.6668 0.6028 0.6216; 0.6048 0.6292 0.8778; 0.5943 0.8863 0.1521; 0.6460 0.8649 0.3959; 0.6096 0.8643 0.6504; 0.6403 0.8802 0.9043; 0.8921 0.1401 0.1388; 0.8387 0.1388 0.3850; 0.9214 0.1426 0.6289; 0.8499 0.1280 0.8809; 0.8370 0.3845 0.1433; 0.8943 0.3865 0.3987; 0.8609 0.3817 0.6501; 0.8939 0.3712 0.8998; 0.9066 0.6389 0.1283; 0.8310 0.6438 0.3709; 0.9143 0.6370 0.6242; 0.8483 0.6239 0.8851; 0.8450 0.8763 0.1512; 0.8965 0.8846 0.3997; 0.8575 0.8852 0.6465; 0.8856 0.8676 0.8920"}}, "run_times": ["tighter r²SCAN+rVV10 relaxations of the phases in our DFT code, 6 runs (95 atoms): 47 to 104 s each on 8 vCPUs (AMD EPYC, Intel Xeon).", "one route's r²SCAN+rVV10 relaxations and elastic bands in our DFT code, with starts and steps from PET-MAD, 3 runs (95 atoms): 733 to 1,384 s each on 8 vCPUs (Intel Xeon).", "a search for paths with PET-MAD, and its r²SCAN+rVV10 saddles in our DFT code, 2 runs (95 atoms): 1,128 to 1,273 s each on 16 vCPUs (Intel Xeon).", "r²SCAN+rVV10 single points in our DFT code, with a search for lower electronic states and Bader charges (95 atoms): 3,021 s on 8 vCPUs (Intel Xeon).", "the phases, bands and saddle relaxed again in r²SCAN, in our DFT code, with steps from PET-MAD (95 atoms): 2,801 s on 8 vCPUs (Intel Xeon).", "tighter r²SCAN relaxations of the phases in our DFT code (95 atoms): 194 s on 8 vCPUs (AMD EPYC).", "r²SCAN single points in our DFT code, with a search for lower electronic states (95 atoms): 1,019 s on 8 vCPUs (Intel Xeon).", "the phases, bands and saddle relaxed again in PBEsol, in our DFT code, with steps from PET-MAD (95 atoms): 1,725 s on 8 vCPUs (Intel Xeon).", "tighter PBEsol relaxations of the phases in our DFT code (95 atoms): 238 s on 8 vCPUs (Intel Xeon).", "PBEsol single points in our DFT code, with a search for lower electronic states (95 atoms): 280 s on 8 vCPUs (Intel Xeon).", "the phases, bands and saddle relaxed again in LDA, in our DFT code, with steps from PET-MAD (95 atoms): 4,908 s on 8 vCPUs (Intel Xeon).", "tighter LDA relaxations of the phases in our DFT code (95 atoms): 133 s on 8 vCPUs (AMD EPYC).", "LDA single points in our DFT code, with a search for lower electronic states (95 atoms): 189 s on 8 vCPUs (Intel Xeon).", "HSE06 single points in our DFT code, with a search for lower electronic states (95 atoms): 3,870 s on 16 vCPUs (Intel Xeon).", "r²SCAN+rVV10 single points in our DFT code, with a search for lower electronic states and Berry phases (95 atoms): 2,965 s on 8 vCPUs (Intel Xeon).", "r²SCAN single points in our DFT code, with a search for lower electronic states and Berry phases (95 atoms): 4,666 s on 8 vCPUs (Intel Xeon).", "PBEsol single points in our DFT code, with a search for lower electronic states and Berry phases (95 atoms): 733 s on 8 vCPUs (Intel Xeon).", "LDA single points in our DFT code, with a search for lower electronic states and Berry phases (95 atoms): 457 s on 8 vCPUs (Intel Xeon)."]}